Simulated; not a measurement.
{"subject": "Diffusion of one Ni adatom on bare InP(110)", "series": ["Adatoms on bare InP(110), in which the adatom changes", "Ni adatoms on bare faces of compounds and semiconductors, in which the substrate changes"], "substrate": "The cell has In₃₀P₃₀ and one adatom, in 12.49 × 11.77 Å at 90°, and is 24.3 Å high. The slab was cut from the bulk crystal, with 5 atomic layers and a bare, relaxed back. The lowest 2 are held. Its lattice constants are r²SCAN+rVV10's. The clean slab was relaxed in each semilocal method, also from one random shake, which found nothing lower by over 0.02 eV.", "method": {"r²SCAN+rVV10": "Plane-wave PAW in the DFT code, with a cutoff of 510 eV (the middle of a smooth one), 2 × 2 k-points shifted off Γ, Gaussian smearing of 0.01 eV extrapolated to zero, and a dipole correction. Spin is collinear, with a free moment. Each site and saddle is converged to 0.03 eV/Å on DFT's own forces, and each saddle's DFT curvature along its path is negative or nearly zero, unless a doubt says otherwise. Forces had an SCF tolerance of 1e-6 eV an atom, which is looser than the default. Each energy had the default, and the program's search for lower electronic states.", "rev-vdW-DF2": "Converged in the same way in the same cell, with a cutoff of 420 eV. Its points began at r²SCAN+rVV10's, and it had no search of its own for other sites or paths.", "PBEsol": "Converged in the same way in the same cell, with a cutoff of 420 eV. Its points began at r²SCAN+rVV10's, and it had no search of its own for other sites or paths.", "HSE06+D3(BJ)": "Single points on r²SCAN+rVV10's structures, at 420 eV, with the search for lower electronic states. D3 has its published weights, under which its coefficients can jump along a path, so the barriers are HSE06's without it. Only each route's highest saddle was repeated.", "search": "The learned potential PET-OMat-S v1.0.0 and then PET-MAD-S v1.6.0, corrected to this case's 60 r²SCAN+rVV10 points, proposed the structures. From 17 unlike places it found 3 sites and traced 5 paths between sites. Exchange with the surface's atoms isn't covered. Every energy here is DFT's, but which sites a saddle joins, and the stability of each point in other directions, rest on that corrected potential. Further rounds let routes stop at minima beneath the surface that lie above the lowest site, but DFT converged no lower route, so the sites and routes are the earlier rounds'.", "left_out": "The energies have no zero-point or thermal part, and no spin–orbit coupling. The cell is neutral, and the surface has no defects but those named."}, "known_errors": ["Against 87 measured barriers on flat faces, mostly of metals, r²SCAN+rVV10's median error is 26% (0.08 eV), more often too high than too low, which misses our mark of 20%. Between cases that share an adatom or a substrate and differ by over 0.1 eV, it has the right order in 169 of 186 pairs, with a mean error of 47% of the mean difference. The measurements have errors too, and those of different laboratories sometimes differ severalfold. Only 9 of them aren't on metals (Ge(001), Si(001), TiO2(110), graphene), and there the median error is 31% (0.09 eV), or 26% in PBEsol.", "Against 26 measured adsorption energies of metal atoms, nearly all on metals, r²SCAN+rVV10's median error is 26% (0.53 eV; always guessing the measured median gives 15%), and it binds too strongly in 21. That misses our mark of 10%.", "A harder search from other starts, begun on another potential, was made for 19 random cases of this sort (4 slower ones, on the less symmetric faces above all, had not ended, and may do worse). It changed 1 of 18 barriers by over 0.03 eV (+0.12 eV), and 3 more had a value in only one of the searches. Rearranged structures are only met by chance, and it met one over 0.1 eV below the usual search's lowest in 4 of those cases. In one its lowest site was 0.1 eV (3%) lower.", "Thicker or wider slabs of this sort weren't tried with an adatom."], "meanings": "An adsorption energy is from the clean slab and the free atom, and is negative where the atom binds. A barrier for hopping is the highest saddle on the lowest route that was found from the adatom's lowest site to a copy of it, less that site's energy. A structure counts as rearranged, and not as a site, if an atom of the slab has left its place, or if the adatom lies over 2 Å below where it would touch the slab from above (by covalent radii).", "doubts": ["Some of these results are doubtful; see the notes after them."], "energies_eV": {"barrier for hopping, in the easiest direction": {"r²SCAN+rVV10": 0.563, "rev-vdW-DF2": 0.447, "PBEsol": 0.56, "HSE06": 0.555}, "barrier for hopping, in any other direction": {"r²SCAN+rVV10": 1.486, "rev-vdW-DF2": 1.333, "PBEsol": 1.653, "HSE06": 1.067}, "adsorption energy": {"r²SCAN+rVV10": -3.685, "rev-vdW-DF2": -3.911, "PBEsol": -4.613, "HSE06+D3(BJ)": -2.76}, "adsorption energy in the rearranged structure": {"r²SCAN+rVV10": -3.769}}, "agreement_between_methods": ["The barrier for hopping spans 0.116 eV among these 4 methods, or 22% of their mean size.", "The adsorption energy spans 1.853 eV among these 4 methods, or 50% of their mean size.", "They agree on the sign of each energy that more than one of them gives."], "rates_per_second": {"about": "At 25, 100, 250 and 400 °C, for crossing one copy of that saddle from the site that its barrier counts from, by transition-state theory with no tunnelling or recrossing. Every method takes r²SCAN+rVV10's prefactors, which treat the adatom alone, on a held slab, as a quantum harmonic oscillator. The prefactors haven't been checked against measurements, and an error of 0.1 eV in a barrier changes a rate 49-fold at 25 °C and 5.6-fold at 400 °C.", "hopping, in the easiest direction": {"prefactor": "4.4e12, 4.3e12, 4.3e12, 4.3e12 (from vibrations of 3.8, 4.2 and 6.0 THz at the site, and 4.3 and 5.1 THz across the saddle)", "r²SCAN+rVV10": "1.3e3, 1.1e5, 1.6e7, 2.6e8", "rev-vdW-DF2": "1.2e5, 4.0e6, 2.1e8, 1.9e9", "PBEsol": "1.5e3, 1.2e5, 1.7e7, 2.8e8", "HSE06": "1.8e3, 1.4e5, 1.9e7, 3.0e8", "fastest_over_slowest": "91, 37, 13, 7.4"}, "hopping, in any other direction": {"prefactor": "2.2e12, 2.2e12, 2.2e12, 2.2e12 (from vibrations of 3.8, 4.2 and 6.0 THz at the site, and 5.4 and 7.9 THz across the saddle)", "r²SCAN+rVV10": "1.7e-13, 1.9e-8, 1.1e-2, 1.7e1", "rev-vdW-DF2": "6.4e-11, 2.2e-6, 3.2e-1, 2.3e2", "PBEsol": "2.5e-16, 1.0e-10, 2.6e-4, 9.3e-1", "HSE06": "2.0e-6, 8.5e-3, 1.2e2, 2.3e4", "fastest_over_slowest": "8.0e9, 8.2e7, 4.4e5, 2.4e4"}}, "routes_in_r²SCAN+rVV10": {"barrier for hopping, in the easiest direction": "The route runs along the [1-10] chains. On the corrected potential the route has 3 moves, of 0.9, 2.9 and 0.9 Å, and advances by (4.2, 0.0) Å.", "barrier for hopping, in any other direction": "The route runs across the [1-10] chains. On the corrected potential the route has 3 moves, of 0.9, 4.6 and 1.6 Å, and advances by (0.0, 5.9) Å."}, "sites_and_saddles_in_r²SCAN+rVV10": {"lowest site": {"nearest_neighbours_A": "1 P at 2.21, 2 P at 2.36, 2 In at 2.56, 1 In at 2.63", "height_over_the_clean_slab's_outermost_atom_A": -0.85, "most_displaced_atom_of_the_slab": "In, by 0.26 Å", "adatom's_Bader_charge_e": 0.0, "adatom's_Hirshfeld_moment_muB": 0.0, "highest_filled_and_lowest_empty_level_at_the_sampled_k_points_from_the_vacuum_eV": {"r²SCAN+rVV10": [-5.06, -3.89], "HSE06+D3(BJ)": [-5.34, -3.7]}, "atoms_around_the_adatom_A": "Ni 0.00 0.00 0.00; P 0.00 1.70 -1.41; P -1.88 -1.09 0.91; P 1.88 -1.09 0.91; In -2.09 0.14 -1.47; In 2.09 0.14 -1.47; In 0.00 -2.62 0.22; In 0.00 3.59 0.26"}, "saddle of the hop in the easiest direction": {"energy_over_the_lowest_site_eV": 0.563, "nearest_neighbours_A": "1 P at 2.24, 1 P at 2.31, 1 In at 2.47, 1 In at 2.63", "height_over_the_clean_slab's_outermost_atom_A": -0.81, "most_displaced_atom_of_the_slab": "In, by 0.51 Å", "adatom's_Bader_charge_e": 0.05, "adatom's_Hirshfeld_moment_muB": 0.0, "highest_filled_and_lowest_empty_level_at_the_sampled_k_points_from_the_vacuum_eV": {"r²SCAN+rVV10": [-4.88, -3.8], "HSE06+D3(BJ)": [-5.19, -3.59]}, "adatom's_rough_share_of_the_motion_along_the_path": 0.73, "atoms_around_the_adatom_A": "Ni 0.00 0.00 0.00; P 1.64 0.10 -1.53; P -0.28 -2.20 0.64; In -0.38 -1.54 -1.89; In 1.77 1.91 0.34; P -2.33 0.11 -1.57; In -2.29 1.90 0.24; P -0.30 3.28 0.88; In 1.76 -3.66 0.21"}, "saddle of the hop in another direction": {"energy_over_the_lowest_site_eV": 1.486, "nearest_neighbours_A": "1 P at 2.01, 1 In at 2.40", "height_over_the_clean_slab's_outermost_atom_A": 1.43, "most_displaced_atom_of_the_slab": "P, by 0.32 Å", "adatom's_Bader_charge_e": -0.02, "adatom's_Hirshfeld_moment_muB": 0.0, "highest_filled_and_lowest_empty_level_at_the_sampled_k_points_from_the_vacuum_eV": {"r²SCAN+rVV10": [-4.71, -3.59], "HSE06+D3(BJ)": [-5.29, -3.37]}, "adatom's_rough_share_of_the_motion_along_the_path": 0.89, "atoms_around_the_adatom_A": "Ni 0.00 0.00 0.00; P -1.26 0.73 -1.38; In 1.10 -0.89 -1.94; P 3.14 0.52 -1.43; In -3.19 -0.74 -2.02; In -0.96 1.82 -3.70"}, "other site 1": {"energy_over_the_lowest_site_eV": 0.157, "nearest_neighbours_A": "1 P at 2.16, 1 P at 2.17, 1 In at 2.47, 1 In at 2.74", "height_over_the_clean_slab's_outermost_atom_A": -0.63, "most_displaced_atom_of_the_slab": "In, by 0.30 Å", "adatom's_Bader_charge_e": -0.02, "adatom's_Hirshfeld_moment_muB": 0.0, "highest_filled_and_lowest_empty_level_at_the_sampled_k_points_from_the_vacuum_eV": {"r²SCAN+rVV10": [-5.21, -3.96]}, "atoms_around_the_adatom_A": "Ni 0.00 0.00 0.00; P 0.68 0.92 -1.83; P -1.27 -1.61 0.70; In -1.58 -0.45 -1.84; In 0.60 2.67 0.09; In 0.76 -2.93 0.02; In 2.79 -0.47 -1.63; P 2.82 -1.66 0.65; P -3.57 1.09 -1.72"}, "rearranged structure": {"energy_over_the_lowest_site_eV": -0.084, "place": "beneath the surface", "nearest_neighbours_A": "1 P at 2.19, 1 P at 2.29, 1 In at 2.44, 1 In at 2.70, 1 In at 2.80, 1 In at 2.93", "height_over_the_clean_slab's_outermost_atom_A": -2.32, "most_displaced_atom_of_the_slab": "In, by 0.30 Å", "adatom's_Bader_charge_e": -0.11, "adatom's_Hirshfeld_moment_muB": 0.0, "highest_filled_and_lowest_empty_level_at_the_sampled_k_points_from_the_vacuum_eV": {"r²SCAN+rVV10": [-4.97, -3.84]}, "atoms_around_the_adatom_A": "Ni 0.00 0.00 0.00; P 0.14 0.75 -2.05; P 0.08 0.71 2.18; In 0.11 2.44 0.15; In -2.09 -0.44 1.64; In 2.24 -0.43 1.63; In -1.95 -0.77 -2.05; P -2.00 -2.33 0.00; In 2.20 -0.77 -2.06; P 2.22 -2.33 -0.01; In 0.11 -3.76 0.11"}}, "clean_surface": {"band_edges_on_a_Γ_centred_2x2_mesh_from_the_vacuum_eV": {"r²SCAN+rVV10": [-5.41, -4.07], "HSE06+D3(BJ)": [-5.6, -3.91]}, "the_same_at_the_k_points_of_the_adatom's_runs,_which_can_miss_the_edges": {"r²SCAN+rVV10": [-5.66, -3.79], "HSE06+D3(BJ)": [-5.86, -3.61]}}, "free_atom": {"moment_muB": {"r²SCAN+rVV10": 2.0, "rev-vdW-DF2": 2.0, "PBEsol": 2.0, "HSE06+D3(BJ)": 2.0}}, "notes_on_the_results": {"doubts": ["The search met a structure in which the atom has gone beneath the surface, or displaced or reacted with its atoms, and which is 0.08 eV lower in r²SCAN+rVV10. So any barriers are those of a metastable adatom, and the barrier to that structure, which wasn't calculated, may be lower.", "At the lowest site the atom lies within the top layers, with six or more of their atoms around it, so it is no ordinary adatom.", "For the free atom, the program warned in rev-vdW-DF2 of unfinished search."]}, "run_times": ["r²SCAN+rVV10 relaxation of a clean slab (60 atoms): 77 s on 16 vCPUs (AMD EPYC).", "search for sites and paths on the learned potential PET-OMat-S v1.0.0 (61 atoms): 103 s on 8 vCPUs (Intel Xeon).", "r²SCAN+rVV10 single points that steer the search in the DFT code, 17 runs (61 atoms): 125 to 797 s each on 16 vCPUs (AMD EPYC, Intel Xeon).", "search for sites and paths on the learned potential PET-MAD-S v1.6.0, corrected to the DFT points so far, 8 runs (61 atoms): 176 to 932 s each on 8 vCPUs (AMD EPYC, Intel Xeon).", "r²SCAN+rVV10 points that settle a minimum, and its search for lower states, in the DFT code, 6 runs (61 atoms): 184 to 485 s each on 16 vCPUs (AMD EPYC, Intel Xeon).", "r²SCAN+rVV10 points that settle a saddle, and its search for lower states, in the DFT code, 3 runs (61 atoms): 401 to 1,101 s each on 16 vCPUs (AMD EPYC, Intel Xeon).", "r²SCAN+rVV10 single point of a clean slab, with the search for lower states, in the DFT code (60 atoms): 174 s on 16 vCPUs (Intel Xeon).", "r²SCAN+rVV10 states of a free atom in the DFT code (1 atoms): 150 s on 8 vCPUs (AMD EPYC).", "r²SCAN+rVV10 single point of a clean slab, for its band edges, in the DFT code (60 atoms): 9 s on one H200.", "r²SCAN+rVV10 single points for the adatom's vibrations in the DFT code, 3 runs (61 atoms): 164 to 236 s each on 16 vCPUs (AMD EPYC 9755, Intel Xeon).", "rev-vdW-DF2 relaxation of a clean slab, 2 runs (60 atoms): 17 to 62 s each on 16 vCPUs (AMD EPYC).", "rev-vdW-DF2 single point of a clean slab, with the search for lower states, in the DFT code (60 atoms): 73 s on 16 vCPUs (AMD EPYC).", "rev-vdW-DF2 states of a free atom in the DFT code (1 atoms): 288 s on 8 vCPUs (AMD EPYC).", "rev-vdW-DF2 points that settle a minimum, and its search for lower states, in the DFT code, 2 runs (61 atoms): 147 to 178 s each on 16 vCPUs (AMD EPYC, Intel Xeon).", "rev-vdW-DF2 points that settle a saddle, and its search for lower states, in the DFT code, 2 runs (61 atoms): 202 to 331 s each on 16 vCPUs (AMD EPYC, Intel Xeon).", "PBEsol relaxation of a clean slab, 2 runs (60 atoms): 11 to 44 s each on 16 vCPUs (AMD EPYC).", "PBEsol single point of a clean slab, with the search for lower states, in the DFT code (60 atoms): 38 s on 16 vCPUs (AMD EPYC).", "PBEsol states of a free atom in the DFT code (1 atoms): 58 s on 8 vCPUs (AMD EPYC).", "PBEsol points that settle a minimum, and its search for lower states, in the DFT code, 2 runs (61 atoms): 184 to 369 s each on 16 vCPUs (AMD EPYC, Intel Xeon).", "PBEsol points that settle a saddle, and its search for lower states, in the DFT code, 2 runs (61 atoms): 209 to 491 s each on 16 vCPUs (Intel Xeon).", "HSE06+D3(BJ) single point of a clean slab, with the search for lower states, in the DFT code (60 atoms): 29 s on one H200.", "HSE06+D3(BJ) states of a free atom in the DFT code (1 atoms): 130 s on 8 vCPUs (AMD EPYC).", "HSE06+D3(BJ) single point of a clean slab, for its band edges, in the DFT code (60 atoms): 9 s on one H200.", "HSE06+D3(BJ) single points, with the search for lower states, in the DFT code (61 atoms): 100 s on one H100."]}